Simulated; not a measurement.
{"step": "CF3* → CF2* + F*", "face": "Ir(100)", "about": "Part of a network of reactions for the thermal atomic layer deposition of Ir on itself. The slab was cut from the crystal at rev-vdW-DF2's lattice (a = 3.859 Å), and is 7.7 Å thick, with its lowest 60% of atoms held. In rev-vdW-DF2 its surface energy is 22% above that of the lowest face that was tried, (111). In rev-vdW-DF2's tests of this slab with Cl, CO and an adatom, a finer k-mesh than the energies' moved an energy of adsorption by up to 0.009 eV (0.5%), a wider cell (where the site was the same) by 0.02 eV (0.9%), and more held layers by 0.06 eV (3.3%), where the percentages are of those energies' mean size. This face is as it was cut. A real clean Ir(100) takes on a denser, nearly hexagonal top layer, which many adsorbates undo, and which wasn't calculated.", "method": "Plane-wave PAW DFT in our DFT code. rev-vdW-DF2 made the structures and vibrations, from starts that learned potentials proposed, and r²SCAN+rVV10, optB88-vdW and RPBE are single points on those structures. optB88-vdW is close kin to rev-vdW-DF2, so their agreement shows little, and RPBE has no dispersion, so it binds large fragments too weakly. A star marks what is adsorbed. Each fragment is alone in its cell on a clean face, where a film that grows is crowded and rough. Energies are electronic, with no zero-point energy unless they say so. The slab is Ir80, with its lowest 48 atoms held, in a cell of 1.19 nm² by 22.5 Å, with a dipole correction. Its k-mesh is 2×2 shifted for structures and 3×3 shifted for energies, which are extrapolated from a Gaussian smearing of 0.2 eV. Each energy had a search for lower electronic states. rev-vdW-DF2's also tested for a magnet, and the other methods have spin only where it found one. Wavenumbers are with the slab held still, so by the reduced mass the stretch of a bond to one of its atoms is too low, by up to about half where that atom is much the lighter. Reactants and products are each at their lowest found, and apart, from runs that aren't among those timed here. Atoms count as bonded within 1.22 times the sum of their covalent radii plus 0.1 Å, and hollows of different stacking aren't told apart.", "search": "The learned potential PET-MAD began 18 scans and 40 guesses with the bonds half made, and refined the lowest, which it also tried at 24 other places. Another learned potential climbed from 32 copies of the lowest tops. DFT tried 1 of the lowest paths, and a lower one may exist. Moves between sites and conformers are taken to be faster than the step. One calculator jumped between all these structures, which is the likely cause of any warning on its trajectory's energy.", "known_errors": ["Against 15 barriers of small molecules on Ru, Rh, Ir and NiAl, derived from measurements (three are those of functionals that match molecular beams, one of them RPBE), the mean absolute error was 0.41 eV (46% of the mean size) in rev-vdW-DF2, 0.50 (55%) in r²SCAN+rVV10, 0.35 (39%) in optB88-vdW and 0.16 (18%) in RPBE. On average rev-vdW-DF2 put the 7 from the gas 0.56 eV (77%) too low, the 5 splittings on the surface 0.29 eV (31%) too low and the 3 recombinations 0.28 eV (22%) too high. In rev-vdW-DF2, 29 differences between them of over 0.2 eV (0.87 on average) were 58% off, and 86% had the right sign. So rev-vdW-DF2 missed our pass mark (0.2 eV and 25%, with differences under 50% off and 85% right in sign). RPBE met it. Trends between faces are barely tested. No measured case had a halogen, a precursor or a large ligand, or was on Mo or a silicide.", "A random 162 steps were searched again on PET-MAD alone, about three times as hard and from another seed. In rev-vdW-DF2 its top was over 0.1 eV lower (about 14% of a typical barrier) in 24, and that much higher in 11. Only 10 of the lower ones were converged saddles that lead to the products, and those were at most 0.5 eV lower.", "As a test of the program alone, VASP made r²SCAN+rVV10 single points on the same structures for 1099 steps of smaller fragments without spin. Its barriers differed from our DFT code's by a mean 0.004 eV (0.6% of their mean size), and by at most 0.03."], "outcome": "The top is a saddle that was converged on DFT's forces, with a negative curvature along its mode. DFT relaxations from its two sides gave the structures before and after it. Those could stop at 0.05 eV/Å, so either may be a shelf and no true minimum.", "top_above_the_reactants_eV": {"rev-vdW-DF2": 0.28, "r²SCAN+rVV10": 0.27, "optB88-vdW": 0.27, "RPBE": 0.36, "range": "0.09 eV, 31% of their mean size (0.01 eV without RPBE)"}, "reaction_energy_eV": {"rev-vdW-DF2": -0.39, "r²SCAN+rVV10": -0.49, "optB88-vdW": -0.39, "RPBE": -0.23, "range": "0.26 eV, 69% of their mean size (0.10 eV without RPBE)", "signs": "agree"}, "rates": {"about": "By transition-state theory, at kT/h over the highest in free energy of the top and the two sides, with no tunnelling, diffusion or count of equivalent paths. Where two fragments meet, a constant is per site, and is to be multiplied by both coverages. The adsorbate's atoms vibrate harmonically on a rigid slab, with imaginary modes and those under 50 cm⁻¹ raised to that, which understates the entropy of what is loosely bound.", "°C": [200, 300, 400], "forward": {"rev-vdW-DF2_zero_point_change_to_the_top_eV": -0.04, "rev-vdW-DF2_prefactor_over_the_top_at_300_°C_per_s": "2.7e+12", "log10_rate_constant_per_s": {"rev-vdW-DF2": [9.8, 10.3, 10.7], "r²SCAN+rVV10": [9.9, 10.4, 10.7], "optB88-vdW": [10.0, 10.4, 10.8], "RPBE": [8.9, 9.6, 10.0], "range": [1.1, 0.8, 0.8], "range_without_RPBE": [0.2, 0.1, 0.1]}}, "backward": {"rev-vdW-DF2_zero_point_change_to_the_top_eV": 0.01, "rev-vdW-DF2_prefactor_over_the_top_at_300_°C_per_s": "8.6e+12", "log10_rate_constant_per_s": {"rev-vdW-DF2": [5.7, 7.0, 7.9], "r²SCAN+rVV10": [4.7, 6.1, 7.2], "optB88-vdW": [5.8, 7.1, 7.9], "RPBE": [6.5, 7.7, 8.5], "range": [1.8, 1.6, 1.3], "range_without_RPBE": [1.1, 1.0, 0.7]}}}, "in_rev-vdW-DF2": {"apart": {"CF3*": "C to 1 Ir", "F*": "F to 2 Ir", "CF2*": "C to 2 Ir"}, "along_the_path": {"before": {"eV_against_the_top_on_the_structures_mesh": -0.27, "parting_F1–C2_Å": 1.37, "bonded": "C to 1 Ir"}, "top": {"eV_against_the_top_on_the_structures_mesh": 0.0, "parting_F1–C2_Å": 1.82, "bonded": "F to 1 Ir; C to 1 Ir"}, "after": {"eV_against_the_top_on_the_structures_mesh": -0.29, "parting_F1–C2_Å": 2.87, "bonded": "F to 1 Ir; C to 1 Ir"}}, "at_the_top": {"bonds_to_the_slab_Å": {"F1–Ir(s)": [2.11], "C2–Ir(s)": [1.99]}, "own_bonds_Å": {"C2–F3": 1.32, "C2–F4": 1.32}, "bader_charge_e": -0.46, "bader_charges_e": {"F1": -0.55, "C2": 1.35, "F3": -0.63, "F4": -0.63}, "work_function_eV": {"clean": 5.81, "with_it": 5.89}, "d_band_centre_of_the_bonded_atoms_when_clean_eV": -2.02, "largest_move_of_a_slab_atom_Å": 0.13, "wavenumbers_cm-1": "276i 56 74 111 234 265 327 335 534 656 1112 1122", "structure_Å": "F1 0.00 0.00 2.11; C2 1.82 0.00 2.06; F3 1.98 1.07 2.82; F4 1.99 -1.06 2.82; Ir(s) -0.57 0.00 0.07; Ir(s) 2.25 0.00 0.12"}}, "run_times": ["a search for a fragment's poses with the learned potential PET-MAD (84 atoms): 699 s on 16 vCPUs (Intel Xeon).", "a search for a step's saddles with the learned potential PET-MAD (84 atoms): 410 s on 16 vCPUs (AMD EPYC).", "rev-vdW-DF2 search for a saddle and its ends in our DFT code, with the learned potential PET-MAD choosing the steps (84 atoms): 533 s on 16 vCPUs (AMD EPYC).", "rev-vdW-DF2 relaxation of a slab in our DFT code (80 atoms): 58 s on 16 vCPUs (Intel Xeon).", "rev-vdW-DF2 single point on a slab in our DFT code, with a search for lower electronic states, 3 runs (80 to 84 atoms): 42 to 867 s each on 16 vCPUs (AMD EPYC, Intel Xeon).", "r²SCAN+rVV10 single point on a slab in our DFT code, with a search for lower electronic states, 2 runs (80 to 84 atoms): 184 to 365 s each on 16 vCPUs (AMD EPYC, Intel Xeon).", "optB88-vdW single point on a slab in our DFT code, with a search for lower electronic states, 2 runs (80 to 84 atoms): 99 to 158 s each on 16 vCPUs (Intel Xeon).", "RPBE single point on a slab in our DFT code, with a search for lower electronic states, 2 runs (80 to 84 atoms): 47 to 84 s each on 16 vCPUs (AMD EPYC, Intel Xeon).", "searches for saddles and their ends with a learned potential, and not DFT (84 atoms): 16 s on one shared H100.", "rev-vdW-DF2 force constants of an adsorbate by finite differences in our DFT code (84 atoms): 587 s on 16 vCPUs (Intel Xeon)."]}